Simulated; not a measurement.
{"formula": "Cs3RuCl6", "space_group": "C2/m", "property": "magnetic ground state among collinear orders", "method": {"name": "r²SCAN+rVV10", "program": "dft", "known_error": "On insulators without a U in our tests, it told rightly whether a magnet has a net moment or is an antiferromagnet in 124 of 135, missed measured ordered moments by 0.4 μB on average, and gave an order to 9 of 22 that really have none. Its competing phases and elements may have used any of our builds. Put on one zero, their energies agreed within 0.13 meV per atom in nine of ten, but about one magnetic run in fifty ended in another state."}, "notes": ["The moments are spins alone, and a site's is that within a sphere whose radius is about 0.4 of its atom's shortest bond. That holds only a third to three quarters of a 4d or 5d ion's spin.", "Without a U, the gap in r²SCAN+rVV10 of a compound with moments on an open d shell can be several times too narrow."], "caution": "Some of these results are doubtful; see the notes after them.", "structure": {"cell": {"a": 12.928, "b": 7.441, "c": 8.098, "beta": 121.69}, "sites": [["Cs", "2a", 0, 0, 0], ["Cs", "4i", 0.2332, 0, 0.7361], ["Ru", "2d", 0, 0.5, 0.5], ["Cl", "4i", 0.2964, 0, 0.2308], ["Cl", "8j", 0.0496, 0.2746, 0.346]], "relaxed_in": "r²SCAN+rVV10", "starting_structure": "a calculated one from the Alexandria database"}, "values": {"magnetic_order": "ferromagnetic", "kind_of_order_is_decided_in_this_method": false, "net_moment_μB_per_formula_unit": 1.0, "magnetisation_T": 0.035, "site_moments_μB": {"Ru": 0.74}, "list_of_orders": [{"order": "parallel spins", "energy_meV_per_magnetic_atom": 0}, {"order": "spins opposed in none of the Ru–Ru pairs at 7.44 Å, none at 7.46 Å and all at 8.10 Å", "energy_meV_per_magnetic_atom": 0.2}, {"order": "spins opposed in none of the Ru–Ru pairs at 7.44 Å, all at 7.46 Å and all at 8.10 Å", "energy_meV_per_magnetic_atom": 0.2}, {"order": "spins opposed in all of the Ru–Ru pairs at 7.44 Å, half at 7.46 Å and none at 8.10 Å", "energy_meV_per_magnetic_atom": 0.3}]}, "ground_state": {"method": "r²SCAN+rVV10", "program": "dft", "energy_above_hull_meV_per_atom": 52}, "notes_on_the_results": {"notes": ["By their coarse meshes of k-points, the list's energies can be several meV off.", "The magnetic order is undecided, since the lowest states are too close to rank with confidence. One of them has opposed spins and no net moment, and the values are for another. The spins lie 7.4 Å or more apart and hardly couple, so they would be paramagnetic at all but the lowest temperatures.", "This is the lowest state found from seven collinear starts. The list's distances and energies, per Ru, are from rougher runs with fewer k-points, on the structure relaxed from parallel spins. With the full k-points, and relaxed only where that promised a gain, the best other state lies 0.2 meV per Ru higher. In the rougher runs, an opposed order at +0.3 meV per Ru has a gap in r²SCAN+rVV10 that is 0.08 eV wider than parallel spins'. The list leaves out further states, from +0.3 up.", "The ground state leaves out spin–orbit coupling, which is strong on Ru, and can change or remove the moments, and with them the order and any gap."]}}